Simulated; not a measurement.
{"series": "Capture at the levels of Mn_Y in bixbyite Y₂O₃", "what_changes": "the charge", "about": "These values are gathered from the members' own records, and the series may have further members that aren't given here. A pair of members is compared in the methods that have both. The methods disagree on it if two put it in opposite orders, each by more than any stated margin, and it's otherwise too close to tell if one is within that margin. Signs are counted likewise. A percentage is null where the mean size is within the margin. Agreement between methods doesn't show that they're right.", "quantities": [{"quantity": "the level above the valence band, in eV", "methods_and_checks": ["DFT, in supercells of 120 to 224 sites, with the screened hybrid HSE06, r²SCAN with 1/ε∞ of exact exchange (DD-r²SCAN), the middle-range hybrid HISS and plain r²SCAN. Each has its own band edges and its own curves, along the line between the two charges' minima. A small v is a vacancy. HSE06's levels passed their lab check, missing 55 measured ones, mostly in Si, Ge and GaN, by 0.13 eV on average (10% of the gap), while HISS's and r²SCAN's failed it. HSE06's differences within a host missed by 0.14 eV, nearly their own mean size, its only three in oxides were about 0.4 eV too shallow, and no gate oxide or silicon nitride was checked."], "members": [{"member": "(+2/+1)", "note": "It lies on site 1 of Y's 2 kinds (6 O at a mean 2.28 Å in the crystal). Its own record has further notes.", "HSE06": 0.22, "DD-r²SCAN": 0.85, "HISS": 0.6}, {"member": "(+1/0)", "note": "It lies on site 1 of Y's 2 kinds (6 O at a mean 2.28 Å in the crystal).", "HSE06": 1.92, "DD-r²SCAN": 2.37, "HISS": 2.11, "r²SCAN": 1.8}, {"member": "(0/-1)", "note": "It lies on site 1 of Y's 2 kinds (6 O at a mean 2.28 Å in the crystal). Its own record has further notes.", "HSE06": 2.7, "DD-r²SCAN": 3.19, "HISS": 3.04, "r²SCAN": 2.39}], "agreement": {"margin": 0.03, "all methods": {"on_each_member's_sign": {"agree": 3, "disagree": 0}, "on_each_pair's_order": {"agree": 3, "disagree": 0}}, "DD-r²SCAN against HSE06": {"on_each_member's_sign": {"agree": 3, "disagree": 0}, "on_each_pair's_order": {"agree": 3, "disagree": 0}, "mean_difference": 0.523, "mean_absolute_difference_as_percent_of_the_mean_size": 32.4, "mean_absolute_difference_in_changes_between_members_as_percent_of_their_mean_size": 7.3}, "HISS against HSE06": {"on_each_member's_sign": {"agree": 3, "disagree": 0}, "on_each_pair's_order": {"agree": 3, "disagree": 0}, "mean_difference": 0.303, "mean_absolute_difference_as_percent_of_the_mean_size": 18.8, "mean_absolute_difference_in_changes_between_members_as_percent_of_their_mean_size": 7.7}, "r²SCAN against HSE06": {"on_each_member's_sign": {"disagree": 0}, "on_each_pair's_order": {"disagree": 0}, "mean_difference": -0.215, "mean_absolute_difference_as_percent_of_the_mean_size": 9.3, "mean_absolute_difference_in_changes_between_members_as_percent_of_their_mean_size": 24.4}}}, {"quantity": "the mean of the two charges' relaxation energies, in eV", "methods_and_checks": ["DFT, in supercells of 120 to 224 sites, with the screened hybrid HSE06, r²SCAN with 1/ε∞ of exact exchange (DD-r²SCAN), the middle-range hybrid HISS and plain r²SCAN. Each has its own band edges and its own curves, along the line between the two charges' minima. A small v is a vacancy. These missed their lab check: 20 in HSE06, mostly in GaN, were too large by 0.17 eV on average (53% of their mean), as an offset and not a factor, though changes within a host were good to 28%."], "members": [{"member": "(+2/+1)", "note": "It lies on site 1 of Y's 2 kinds (6 O at a mean 2.28 Å in the crystal). Its own record has further notes. HSE06's and DD-r²SCAN's rest on an extended curve. In HSE06 and DD-r²SCAN Mn_Y(+1) changes its electronic state on the way to the conduction band, probably as its remaining hole hops to the carrier's atom.", "HSE06": 1.24, "DD-r²SCAN": 1.37, "HISS": 1.31}, {"member": "(+1/0)", "note": "It lies on site 1 of Y's 2 kinds (6 O at a mean 2.28 Å in the crystal).", "HSE06": 1.57, "DD-r²SCAN": 1.61, "HISS": 1.67, "r²SCAN": 1.47}, {"member": "(0/-1)", "note": "It lies on site 1 of Y's 2 kinds (6 O at a mean 2.28 Å in the crystal). Its own record has further notes.", "HSE06": 1.75, "DD-r²SCAN": 1.82, "HISS": 1.92, "r²SCAN": 1.53}], "agreement": {"margin": 0.03, "all methods": {"on_each_member's_sign": {"agree": 3, "disagree": 0}, "on_each_pair's_order": {"agree": 3, "disagree": 0}}, "DD-r²SCAN against HSE06": {"on_each_member's_sign": {"agree": 3, "disagree": 0}, "on_each_pair's_order": {"agree": 3, "disagree": 0}, "mean_difference": 0.08, "mean_absolute_difference_as_percent_of_the_mean_size": 5.3, "mean_absolute_difference_in_changes_between_members_as_percent_of_their_mean_size": 17.6}, "HISS against HSE06": {"on_each_member's_sign": {"agree": 3, "disagree": 0}, "on_each_pair's_order": {"agree": 3, "disagree": 0}, "mean_difference": 0.113, "mean_absolute_difference_as_percent_of_the_mean_size": 7.5, "mean_absolute_difference_in_changes_between_members_as_percent_of_their_mean_size": 19.6}, "r²SCAN against HSE06": {"on_each_member's_sign": {"disagree": 0}, "on_each_pair's_order": {"disagree": 0}, "mean_difference": -0.16, "mean_absolute_difference_as_percent_of_the_mean_size": 9.6, "mean_absolute_difference_in_changes_between_members_as_percent_of_their_mean_size": 66.7}}}, {"quantity": "the classical barrier to capturing an electron, in eV, where the level is in the gap and the curves give one under 2.5", "methods_and_checks": ["DFT, in supercells of 120 to 224 sites, with the screened hybrid HSE06, r²SCAN with 1/ε∞ of exact exchange (DD-r²SCAN), the middle-range hybrid HISS and plain r²SCAN. Each has its own band edges and its own curves, along the line between the two charges' minima. A small v is a vacancy. These missed their lab check: half of 16 in HSE06 were 0.12 to 2.3 eV where the measured activation energy is under 0.09, so a high one doesn't show that the real capture is slow."], "members": [{"member": "(+2/+1)", "note": "It lies on site 1 of Y's 2 kinds (6 O at a mean 2.28 Å in the crystal). Its own record has further notes. HSE06's rests on an extended curve. In HSE06 Mn_Y(+1) changes its electronic state on the way to the conduction band, probably as its remaining hole hops to the carrier's atom."}, {"member": "(+1/0)", "note": "It lies on site 1 of Y's 2 kinds (6 O at a mean 2.28 Å in the crystal). HSE06's, DD-r²SCAN's, HISS's and r²SCAN's rest on an extended curve."}, {"member": "(0/-1)", "note": "It lies on site 1 of Y's 2 kinds (6 O at a mean 2.28 Å in the crystal). Its own record has further notes."}]}, {"quantity": "the classical barrier to capturing a hole, in eV, where the level is in the gap and the curves give one under 2.5", "methods_and_checks": ["DFT, in supercells of 120 to 224 sites, with the screened hybrid HSE06, r²SCAN with 1/ε∞ of exact exchange (DD-r²SCAN), the middle-range hybrid HISS and plain r²SCAN. Each has its own band edges and its own curves, along the line between the two charges' minima. A small v is a vacancy. These missed their lab check: half of 16 in HSE06 were 0.12 to 2.3 eV where the measured activation energy is under 0.09, so a high one doesn't show that the real capture is slow."], "members": [{"member": "(+2/+1)", "note": "It lies on site 1 of Y's 2 kinds (6 O at a mean 2.28 Å in the crystal). Its own record has further notes. DD-r²SCAN's rests on an extended curve.", "DD-r²SCAN": 0.03}, {"member": "(+1/0)", "note": "It lies on site 1 of Y's 2 kinds (6 O at a mean 2.28 Å in the crystal). r²SCAN's rests on an extended curve.", "HSE06": 0.05, "HISS": 0.07, "r²SCAN": 0.03}, {"member": "(0/-1)", "note": "It lies on site 1 of Y's 2 kinds (6 O at a mean 2.28 Å in the crystal). Its own record has further notes. HSE06's and r²SCAN's rest on an extended curve."}]}]}